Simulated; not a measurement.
{"formula": "Ca2SiF8", "space_group": "C2/m", "property": "surface energy and band edges", "of": {"face": "(0 0 1)", "termination": "Ca, with 3 F at 0.49 Å beneath it as cut"}, "method": {"name": "r²SCAN on a slab, with HSE06 for the band edges that are marked so", "program": "dft", "known_error": "In our tests on ten faces, ionisation energies were on average 0.4 eV off in HSE06 and 0.8 in r²SCAN, and up to 1.1 and 1.7 too low (MgO), and seven faces' affinities 0.3 and 0.4 eV off on average, and up to 0.9 and 1.2; the surface energy is untested."}, "notes": ["The band edges are the crystal's own, and leave out the face's states in the gap.", "The cut breaks 18.6 Ca–F (2.30 to 2.52 Å) bonds per nm², for the two new faces together.", "The slab is bare and stoichiometric. A learned potential (PET-OMat) chose its cut and starting positions, from which r²SCAN relaxed it, with its middle held. A reconstruction may have been missed.", "The remaining notes are on the crystal's structure and ground state.", "The gap of a halide in r²SCAN is typically 25 to 35% too narrow, by our tests."], "caution": "Some of these results are doubtful; see the notes after them.", "values": {"surface_energy_J_per_m2": 0.61, "ionisation_energy_eV": 7.58, "electron_affinity_eV": -0.62, "ionisation_energy_hse06_eV": 8.65, "electron_affinity_hse06_eV": -0.92, "filled_surface_states_above_valence_top_eV": 0.62, "tensile_surface_stress_averaged_over_directions_N_per_m": 0.0, "outer_atoms_move_out_from_slab_middle_A": {"Ca": -0.29}}, "structure": {"cell": {"a": 9.183, "b": 7.021, "c": 4.434, "beta": 109.47}, "sites": [["Ca", "4i", 0.3373, 0, 0.6474], ["Si", "2a", 0, 0, 0], ["F", "4i", 0.1127, 0, 0.7777], ["F", "4i", 0.4059, 0, 0.1948], ["F", "8j", 0.1168, 0.1705, 0.2411]], "relaxed_in": "r²SCAN", "starting_structure": "a calculated one from the Alexandria database", "slab": {"atoms": 55, "thickness_A": 20.9, "surface_cell": {"a": 5.78, "b": 5.78, "gamma": 105.2}}}, "ground_state": {"method": "r²SCAN", "program": "dft", "energy_above_hull_meV_per_atom": 16, "magnetic_order": "none"}, "notes_on_the_results": {"notes": ["The slab's lowest empty level lies 0.9 eV below the crystal's conduction band. It isn't counted as a state of the face, since it is bound by under 0.7 eV, if at all, and so probably spreads into the vacuum.", "The gap is wider than any in our tests, so the band edges may be off by more than in those."]}, "run_times": {"this_property": ["The learned potential PET-OMat, first guess at the structure, which DFT may not use (11 atoms): 11 s on 4 vCPUs (AMD EPYC).", "The learned potential PET-OMat, screening and relaxations of candidate slabs, 3 runs (at most 128 atoms): from 40 s (1 face) to 3.7 min (12 faces) on 16 vCPUs, summing to 5.3 min.", "r²SCAN relaxation in a fixed cell, 6 runs (cell with vacuum): from 16 s (33 atoms, 8 k-points, 5 steps) to 29 s (33 atoms, 9 k-points, 4 steps) on 16 vCPUs (Intel Xeon), summing to 2.5 min.", "r²SCAN single point, 9 runs: from 9 s (11 atoms, 100 k-points) to 73 s (33 atoms, 16 k-points, cell with vacuum) on 4 vCPUs (Intel Xeon), summing to 4.9 min.", "r²SCAN single point, 4 runs (cell with vacuum): from 11 s (33 atoms, 20 k-points) to 30 s (55 atoms, 15 k-points) on 16 vCPUs, summing to 89 s.", "r²SCAN single point with band energies, 3 runs (cell with vacuum): from 76 s (33 atoms, 20 k-points, bands at 46 k-points) to 97 s (55 atoms, 15 k-points, bands at 35 k-points) on 16 vCPUs (Intel Xeon), summing to 4.2 min.", "r²SCAN single point with band energies, 2 runs (11 atoms, bands at 1 k-point): 5 s (36 k-points) and 6 s (60 k-points) on 4 vCPUs (Intel Xeon).", "HSE06 single point with band energies (11 atoms, 36 k-points, bands at 3 k-points): 7 s on 16 vCPUs (Intel Xeon).", "HSE06 single point, 3 runs (cell with vacuum): from 36 s (33 atoms, 6 k-points) to 63 s (22 atoms, 9 k-points) on 16 vCPUs (Intel Xeon), summing to 2.5 min.", "Together these used 4.7 vCPU-hours.", "These runs were for 3 cuts of its faces together."]}}